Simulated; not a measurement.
{"formula": "LaAgSb2", "space_group": "P4/nmm", "property": "Mössbauer parameters", "of": {"nucleus": "121Sb"}, "method": {"name": "r²SCAN+rVV10", "program": "dft", "known_error": "In our tests its isomer shifts missed 16 measured ones by 0.5 mm/s on average, and its quadrupole couplings missed 83 measured ones of various elements, three of them Sb's, by 10% in the median."}, "notes": ["The parameters are for atoms at rest. The coupling is eQVzz, for a tabulated quadrupole moment Q of −543 mb (Stone, IAEA, INDC(NDS)-0833, 2021). A site's number counts its element's sites in the structure's order.", "The isomer shift is against InSb, from the density at the nucleus by a straight line that is fitted to measured shifts. In our tests that line put InSb itself at +0.47 mm/s, and not at zero. How well it ranks similar crystals hasn't been tested.", "Spin–orbit coupling is left out, which can move the gradients at and beside Sb. In our tests it moved some heavy elements' by next to nothing, and Bi's in Bi₂Se₃ by over half."], "structure": {"origin_choice": 2, "cell": {"a": 4.389, "c": 10.974}, "sites": [["La", "2c", 0.25, 0.25, 0.2612], ["Ag", "2a", 0.75, 0.25, 0], ["Sb", "2b", 0.75, 0.25, 0.5], ["Sb", "2c", 0.25, 0.25, 0.8319]], "relaxed_in": "r²SCAN+rVV10", "starting_structure": "a calculated one from the Materials Project"}, "values": {"sites": {"Sb1": {"isomer_shift_mm_per_s": -1.09, "quadrupole_coupling_mm_per_s": 19.14, "Vzz_1e21_V_per_m2": -43.7, "asymmetry": 0, "Vzz_axis": "along c"}, "Sb2": {"isomer_shift_mm_per_s": 0.96, "quadrupole_coupling_mm_per_s": -4.66, "Vzz_1e21_V_per_m2": 10.6, "asymmetry": 0, "Vzz_axis": "along c"}}, "mean_isomer_shift_mm_per_s": -0.06}, "ground_state": {"method": "r²SCAN+rVV10", "program": "dft", "energy_above_hull_meV_per_atom": 0, "magnetic_order": "none"}, "notes_on_the_results": {"notes": ["By Löwdin's projections, Sb1's valence shell holds 1.67 s and 3.38 p electrons, of which the p orbital along the axis of Vzz holds 1.41 electrons, and the two across it 0.98 each on average; Sb2's valence shell holds 1.58 s and 3.92 p electrons, of which the p orbital along the axis of Vzz holds 1.30 electrons, and the two across it 1.31 each on average. These counts move charge from anions to cations, so they compare only between sites with like neighbours, and to about 0.03 electron. They can explain a change of tens of percent in a gradient, but no smaller one. In a few test crystals an s electron was worth about −19 mm/s of shift, and a p electron +1."]}, "run_times": {"this_property": ["r²SCAN+rVV10 single point with electric field gradients, 2 runs (8 atoms): 7 s (800 k-points) and 12 s (1,960 k-points) on 16 vCPUs (AMD EPYC).", "r²SCAN+rVV10 single point (8 atoms, 384 k-points): 14 s on 4 vCPUs (AMD EPYC).", "Together these used 6.0 vCPU-minutes."]}}